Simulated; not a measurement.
{"formula": "ZrFe4As2", "space_group": "P4_2/mnm", "property": "relaxed structure and formation energy", "method": {"name": "r²SCAN", "program": "dft", "known_error": "On magnetic metals in our tests, it missed measured formation enthalpies by 0.08 eV per atom and volumes by 2% on average. Its competing phases and elements may have used any of our builds. Put on one zero, their energies agreed within 0.13 meV per atom in nine of ten, but about one magnetic run in fifty ended in another state."}, "notes": ["A learned potential took the relaxation's first steps, and DFT finished it. No distortion of lower symmetry was looked for, except any that an order of spins or orbitals brings, so the crystal may be unstable against one.", "The hull is built from a list of measured and predicted phases of these elements, in the same method. Most of those were relaxed by a learned potential and then loosely by DFT, which in a few left the potential's cell as it was.", "In our tests the cohesive energies of 22 transition metals missed by 0.4 eV per atom on average, and a compound carries its elements' errors in proportion.", "The states at the Fermi level are averaged over about 0.1 eV.", "Our list of phases has no other structure of this formula, so none was compared.", "r²SCAN puts the magnetic metals Cr, Fe and Co too low in energy beside many of their compounds, so one that has been made can seem unstable, most of all where that element is among its competing phases. In our tests, the formation energies of CoSb, Co₂P, Zr₂Co, HfCo₂, FeGe, FeSi and Cr₃Si lay about 0.1 to 0.2 eV per atom above measured ones, but those of Pt's alloys with Cr or Fe (CrPt₃, FePt, FePt₃ and Fe₃Pt) lay about as far below.", "r²SCAN can give a metal moments that are too large, or that the real one lacks, and can choose the wrong order."], "structure": {"cell": {"a": 7.187, "c": 3.824}, "sites": [["Zr", "2a", 0, 0, 0], ["Fe", "8i", 0.1499, 0.5935, 0], ["As", "4f", 0.2906, 0.2906, 0]], "relaxed_in": "r²SCAN", "before_relaxation": {"source": "a calculated one, made by putting other elements into a structure from the Materials Project or the Crystallography Open Database and relaxing it with the learned potential PET-OMat", "space_group": "P4_2/mnm", "cell": {"a": 7.042, "c": 3.771}, "sites": [["Zr", "2a", 0, 0, 0], ["Fe", "8i", 0.1489, 0.5883, 0], ["As", "4f", 0.2846, 0.2846, 0]]}}, "values": {"formation_energy_eV_per_atom": -0.348, "energy_above_hull_meV_per_atom": 71, "cohesive_energy_eV_per_atom": 4.65, "band_gap_eV": 0.0, "states_at_fermi_level_per_eV_per_atom": 0.57, "unenhanced_sommerfeld_coefficient_mJ_per_K2_per_mol_of_atoms": 1.35, "density_g_per_cm3": 7.81, "volume_Å3_per_atom": 14.11, "magnetic_order": "ferromagnetic", "kind_of_order_is_decided_in_this_method": true, "net_moment_μB_per_formula_unit": 9.85, "dimensions_of_bonding": 3, "is_polar": false, "nearest_neighbours_Å": {"Fe–As": 2.4, "Zr–As": 2.86}, "neighbours": {"Zr": "6 As (4 at 2.86 and 2 at 2.95 Å) and 12 Fe (4 at 3.11 and 8 at 3.23 Å) [ZrAs₆ octahedron, angles 84 to 96°]", "Fe": "3 As (1 at 2.40 and 2 at 2.42 Å), 6 Fe (1 at 2.54, 1 at 2.61 and 4 at 2.62 Å) and 3 Zr (1 at 3.11 and 2 at 3.23 Å)", "As": "6 Fe (2 at 2.40 and 4 at 2.42 Å) and 3 Zr (2 at 2.86 and 1 at 2.95 Å)"}, "shortest_distances_of_other_pairs_Å": {"Zr–Zr": 3.82}, "lowest_mixture_of_other_formulas": [{"formula": "Fe14As", "space_group": "P-1", "share_of_atoms": 0.612, "formation_energy_eV_per_atom": -0.029, "structure_is_from": "our own calculations"}, {"formula": "ZrAs2", "space_group": "Pnma", "share_of_atoms": 0.306, "formation_energy_eV_per_atom": -0.959, "structure_is_from": "the Materials Project"}, {"formula": "ZrAs", "space_group": "P6_3/mmc", "share_of_atoms": 0.082, "formation_energy_eV_per_atom": -1.332, "structure_is_from": "the Materials Project"}], "energy_above_that_mixture_meV_per_atom": 71}, "notes_on_the_results": {"notes": ["Through its 6 As, Zr shares edges with 2 Zr and 12 Fe, and corners with 8 Zr (Zr–As–Zr 138°) and 12 Fe. Through its 3 As, Fe shares edges with 3 Zr and 1 Fe, and corners with 3 Zr and 13 Fe (Fe–As–Fe 66 to 146°).", "The formation energy is relative to ω-Zr (lower in r²SCAN than its usual form), ferromagnetic bcc Fe and black As (not its usual form).", "The relaxed crystal is itself among the listed phases, one built by analogy with a form of ZrNi₄As₂."]}, "run_times": {"relaxation_and_ground_state": ["The learned potential PET-OMat, first guess at the structure, which DFT may not use (14 atoms): 7 s on 4 vCPUs (Intel Xeon).", "r²SCAN single point, 18 runs: from 15 s (14 atoms, 48 k-points, spin-polarised) to 1.7 min (28 atoms, 80 k-points, spin-polarised, light settings) on 4 vCPUs, summing to 15 min.", "r²SCAN single point, 7 runs (spin-polarised): from 16 s (28 atoms, 96 k-points, light settings) to 7.5 min (56 atoms, 5×5×5 k-mesh) on 16 vCPUs, summing to 12 min.", "r²SCAN relaxation, 3 runs (spin-polarised): from 48 s (14 atoms, 216 k-points, 7 steps) to 6.0 min (28 atoms, 96 k-points, 7 steps) on 4 vCPUs, summing to 8.1 min.", "r²SCAN relaxation (56 atoms, 75 k-points, spin-polarised, 11 steps): 9.9 min on 16 vCPUs (Intel Xeon).", "r²SCAN single point with band energies (14 atoms, 448 k-points, bands at 138 k-points, spin-polarised): 27 s on 16 vCPUs (AMD EPYC).", "Together these used 7.4 vCPU-hours."]}}